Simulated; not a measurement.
{"series": "A metal's adatom takes a ligand from the terrace and desorbs (the metal and its face: Mo on Mo(110); the atoms of that element that it already has: 3; its other ligands, which are O atoms: 0; the atoms of that element on the cell's terrace: 4)", "what_changes": "the element that it takes", "about": "These values are gathered from the members' own records, and the series may have further members that aren't given here. A pair of members is compared in the methods that have both. The methods disagree on it if two put it in opposite orders, each by more than any stated margin, and it's otherwise too close to tell if one is within that margin. Signs are counted likewise. A percentage is null where the mean size is within the margin. Agreement between methods doesn't show that they're right.", "quantities": [{"quantity": "the barrier to the ligand's uptake, from the lowest earlier minimum, in eV", "methods_and_checks": ["Plane-wave PAW DFT on slabs in the DFT code, with no zero-point terms. A learned potential proposed the structures, r²SCAN+rVV10 converged them, and any other method is a single point on those. This sort of step hasn't been checked against measurements. In a related check of 14 measured bonds of H, O, Cl and I atoms to metals, r²SCAN+rVV10 overbound by a mean 12% (28% in the four with a halogen), where RPBE erred by 5%. RPBE has no dispersion term, so can put a state that dispersion binds, as it does a large adsorbed molecule, far too high. The methods' agreement is therefore also counted without it. Each member's path starts from just one arrangement. So a difference of several tenths of an eV, or as much as a barrier itself, may only reflect the side from which the ligand comes, or a missed path."], "agreement": {"margin": 0.03, "all methods but RPBE": {"on_each_pair's_order": {"agree": 6, "disagree": 0}}, "all methods": {"on_each_pair's_order": {"agree": 6, "disagree": 0}}, "rev-vdW-DF2 against r²SCAN+rVV10": {"on_each_pair's_order": {"agree": 6, "disagree": 0}, "mean_difference": -0.0325, "mean_absolute_difference_as_percent_of_the_mean_size": 12.4}, "RPBE against r²SCAN+rVV10": {"on_each_pair's_order": {"agree": 6, "disagree": 0}, "mean_difference": 0.065, "mean_absolute_difference_as_percent_of_the_mean_size": 27.5}}}, {"quantity": "the reaction energy of the ligand's uptake, to the lowest adsorbed product found, in eV"}, {"quantity": "the desorption energy of the lowest adsorbed product found, in eV"}, {"quantity": "the reaction energy, to the product in the gas, in eV", "methods_and_checks": ["Plane-wave PAW DFT on slabs in the DFT code, with no zero-point terms. A learned potential proposed the structures, r²SCAN+rVV10 converged them, and any other method is a single point on those. This sort of step hasn't been checked against measurements. In a related check of 14 measured bonds of H, O, Cl and I atoms to metals, r²SCAN+rVV10 overbound by a mean 12% (28% in the four with a halogen), where RPBE erred by 5%. RPBE has no dispersion term, so can put a state that dispersion binds, as it does a large adsorbed molecule, far too high. The methods' agreement is therefore also counted without it."], "agreement": {"margin": 0.03, "all methods but RPBE": {"on_each_pair's_order": {"agree": 6, "disagree": 0}}, "all methods": {"on_each_pair's_order": {"agree": 5, "disagree": 0, "too_close_to_tell": 1}}, "rev-vdW-DF2 against r²SCAN+rVV10": {"on_each_pair's_order": {"agree": 6, "disagree": 0}, "mean_difference": -0.242, "mean_absolute_difference_as_percent_of_the_mean_size": 4.0}, "RPBE against r²SCAN+rVV10": {"on_each_pair's_order": {"agree": 5, "disagree": 0, "too_close_to_tell": 1}, "mean_difference": -2.53, "mean_absolute_difference_as_percent_of_the_mean_size": 42.2}}}]}